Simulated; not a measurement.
{"material": "amorphous Y₀.₆Hf₀.₄O₁.₇ on GaN", "family": "amorphous insulators on GaN and silicon carbide", "design": {"channel": "GaN", "host": "Y", "guest": "Hf", "share": 0.4, "nitrogen": 0}, "what": "one cell of amorphous Y₀.₆Hf₀.₄O₁.₇", "formula": "Hf15Y22O63", "method": "Quenched from the melt with the learned potential PET-MAD, which also gave the vibrations, and relaxed with its cell in r²SCAN (our DFT code). The gap with vibrations is from one snapshot, so its difference from the gap at rest is noisy. A gap is at Γ. It passes over one filled level for every 20 anions, and up to as many empty ones that are spread over fewer than ten atoms. The optical permittivity is from r²SCAN in VASP.", "check_against_measurements": {"summary": "Barriers for holes were compared with 18 photoemission values from three groups, mostly of simple oxides on GaN. A change of insulator within one group's values was 0.63 eV off, against 1.03 eV for predicting no change, but among the metal oxides alone it was hardly better than predicting no change. Barriers for electrons failed the same check (1.6 eV off, no better than no change), and oxynitrides, the interface's own dipole and the other properties are unchecked.", "properties": {"barrier for holes": {"bar": "missed, with an error in a change of 0.63 eV, where 0.5 was allowed and predicting no change gives 1.03", "least_change_taken_as_resolved": "0.65 eV"}}, "failed": {"barrier for electrons": "an error in a change of 1.63 eV, against a bar of 0.50 and 1.60 for predicting no change"}}, "known_limit": "Against 12 measured cases on GaN and SiC, ten of this method's conduction edges were within about 0.8 eV, as often high as low. MgO's was about 3 eV too low, and that of an oxide of Al and Ti 1.5 eV too high. So a change in the barrier for electrons between insulators was no better than predicting none.", "caveats": ["By our own rule, a cell is partly crystallised if its cations' strongest Bragg peak is over half a perfect crystal's. Glassy ones have 0.15 to 0.4 of it, and some lie between.", "The hybrid's gaps of these glasses can miss those of real films by about 2 eV either way. Silica's is 9.9 eV against a measured 8.9 (Afanas'ev and Stesmans, 2000), and MgO's barriers on GaN are 2.3 eV for holes and 0.1 for electrons, against a measured 1.2 and 2.8 (Supardan and colleagues, 2019)."], "quench_ps": 13.8, "partly_crystallised": false, "density_g_cm3": 6.726, "optical_permittivity_zz": 4.018, "gap_ev": {"r2scan": 4.445, "hse06": 5.444, "dielectric_dependent_pbe0": 6.178, "dielectric_dependent_pbe0_with_vibrations": 5.829}, "cations": {"Hf": {"anions_around": 5.933, "median_bond_angstrom": 2.103}, "Y": {"anions_around": 6.364, "median_bond_angstrom": 2.291}}, "largest_force_left_ev_angstrom": 0.039, "structure_from_learned_potential": {"lattice_angstrom": [[11.232, 0.0, 0.0], [0.0, 11.232, 0.0], [0.0, 0.0, 11.232]], "sites_fractional": [["O", 0.093, 0.9818, 0.9336], ["Hf", 0.9796, 0.6355, 0.2586], ["Y", 0.3069, 0.0968, 0.2246], ["O", 0.1247, 0.3027, 0.107], ["Hf", 0.4522, 0.8157, 0.114], ["O", 0.9282, 0.2372, 0.4245], ["O", 0.4722, 0.0924, 0.3124], ["Hf", 0.6366, 0.035, 0.2578], ["O", 0.6731, 0.1778, 0.8738], ["Y", 0.9211, 0.7813, 0.852], ["Y", 0.2703, 0.2849, 0.6978], ["O", 0.1309, 0.7238, 0.8736], ["O", 0.376, 0.5493, 0.5034], ["O", 0.9499, 0.2194, 0.9729], ["O", 0.6107, 0.858, 0.204], ["Y", 0.5829, 0.3529, 0.1677], ["O", 0.0939, 0.0416, 0.1741], ["O", 0.152, 0.6062, 0.6658], ["Y", 0.1142, 0.2084, 0.4362], ["O", 0.6604, 0.4654, 0.3251], ["O", 0.4989, 0.3375, 0.9735], ["Hf", 0.2252, 0.4348, 0.1719], ["O", 0.7891, 0.9114, 0.6107], ["O", 0.9527, 0.9407, 0.4337], ["O", 0.066, 0.3977, 0.7199], ["O", 0.559, 0.5487, 0.8346], ["O", 0.8153, 0.6898, 0.2231], ["O", 0.9629, 0.7783, 0.0475], ["O", 0.1089, 0.7747, 0.2492], ["Y", 0.9199, 0.3095, 0.7931], ["Y", 0.7833, 0.8384, 0.0873], ["Y", 0.538, 0.1538, 0.4912], ["O", 0.2082, 0.0239, 0.3887], ["O", 0.9107, 0.1308, 0.6909], ["O", 0.5855, 0.5328, 0.0792], ["O", 0.3751, 0.7197, 0.7327], ["Y", 0.5461, 0.7752, 0.8438], ["O", 0.347, 0.4599, 0.7731], ["Y", 0.8237, 0.091, 0.5007], ["O", 0.5063, 0.754, 0.4455], ["O", 0.9224, 0.4569, 0.2876], ["O", 0.1847, 0.1267, 0.5977], ["O", 0.6019, 0.6893, 0.6639], ["Y", 0.5874, 0.3142, 0.7546], ["Hf", 0.0774, 0.9341, 0.3107], ["O", 0.7385, 0.7176, 0.9263], ["Y", 0.7802, 0.1445, 0.0318], ["Y", 0.4758, 0.1279, 0.9466], ["Hf", 0.9034, 0.7865, 0.5485], ["O", 0.7645, 0.3488, 0.0826], ["Y", 0.1366, 0.5238, 0.8562], ["Y", 0.1448, 0.8307, 0.0433], ["O", 0.5973, 0.1499, 0.1168], ["Hf", 0.1238, 0.1481, 0.0037], ["O", 0.0234, 0.8501, 0.6845], ["O", 0.2529, 0.9425, 0.7239], ["Y", 0.3232, 0.6962, 0.383], ["Y", 0.7345, 0.0331, 0.7607], ["O", 0.7613, 0.4318, 0.7716], ["O", 0.2335, 0.8146, 0.5206], ["O", 0.2706, 0.4899, 0.0083], ["O", 0.8215, 0.9546, 0.9166], ["Y", 0.0457, 0.5038, 0.5502], ["Hf", 0.2034, 0.7678, 0.7078], ["O", 0.6785, 0.1803, 0.6208], ["O", 0.3055, 0.8983, 0.1602], ["Hf", 0.4478, 0.5682, 0.6663], ["O", 0.5854, 0.9185, 0.7243], ["Y", 0.7341, 0.5236, 0.9493], ["Hf", 0.7319, 0.5595, 0.6343], ["O", 0.4418, 0.6825, 0.2338], ["Hf", 0.2899, 0.9798, 0.5555], ["Hf", 0.3324, 0.3991, 0.4113], ["Hf", 0.4455, 0.5097, 0.966], ["O", 0.419, 0.7005, 0.9839], ["O", 0.7446, 0.71, 0.4875], ["O", 0.4595, 0.9821, 0.5419], ["O", 0.5836, 0.4563, 0.6108], ["Hf", 0.7993, 0.3696, 0.3821], ["O", 0.2368, 0.2717, 0.3048], ["O", 0.4008, 0.4077, 0.2374], ["Y", 0.9537, 0.3898, 0.0946], ["O", 0.302, 0.1361, 0.0377], ["O", 0.2139, 0.5289, 0.3306], ["O", 0.1813, 0.3687, 0.5154], ["O", 0.8411, 0.4549, 0.5323], ["Hf", 0.6074, 0.8503, 0.5557], ["O", 0.4017, 0.2826, 0.5256], ["O", 0.0767, 0.5443, 0.1365], ["O", 0.1497, 0.2018, 0.8366], ["O", 0.798, 0.0147, 0.1782], ["Y", 0.6293, 0.6628, 0.3128], ["O", 0.6677, 0.9849, 0.4302], ["O", 0.8771, 0.6628, 0.6868], ["Y", 0.077, 0.0397, 0.7456], ["O", 0.4318, 0.1983, 0.7673], ["O", 0.6957, 0.2121, 0.3558], ["O", 0.5186, 0.9258, 0.9803], ["O", 0.9928, 0.6673, 0.4383], ["O", 0.9458, 0.4824, 0.9253]]}, "structure_after_r2scan": {"lattice_angstrom": [[11.256, 0.277, -0.392], [0.277, 10.96, -0.189], [-0.392, -0.189, 11.312]], "sites_fractional": [["O", 0.0711, 0.9935, 0.9238], ["Hf", 0.0061, 0.6242, 0.2708], ["Y", 0.2855, 0.0558, 0.2447], ["O", 0.1545, 0.3042, 0.1284], ["Hf", 0.4559, 0.8016, 0.1104], ["O", 0.9301, 0.1736, 0.3753], ["O", 0.476, 0.0618, 0.2717], ["Hf", 0.6448, 0.0272, 0.249], ["O", 0.7178, 0.23, 0.8654], ["Y", 0.8795, 0.8067, 0.8156], ["Y", 0.2646, 0.303, 0.7158], ["O", 0.1989, 0.7559, 0.8984], ["O", 0.3642, 0.5669, 0.5112], ["O", 0.9573, 0.2283, 0.9821], ["O", 0.6307, 0.8424, 0.1846], ["Y", 0.5774, 0.3477, 0.1821], ["O", 0.0864, 0.0474, 0.1585], ["O", 0.1327, 0.6229, 0.7079], ["Y", 0.1129, 0.223, 0.4339], ["O", 0.6806, 0.4659, 0.3201], ["O", 0.4094, 0.3453, 0.0512], ["Hf", 0.2649, 0.4398, 0.1537], ["O", 0.7861, 0.9066, 0.6323], ["O", 0.9225, 0.9324, 0.4391], ["O", 0.0679, 0.4054, 0.7499], ["O", 0.561, 0.5123, 0.8182], ["O", 0.8362, 0.6523, 0.2061], ["O", 0.9732, 0.7459, 0.9741], ["O", 0.0169, 0.8132, 0.2195], ["Y", 0.9124, 0.3172, 0.8025], ["Y", 0.8181, 0.8108, 0.0884], ["Y", 0.5068, 0.1558, 0.4577], ["O", 0.1544, 0.0158, 0.3873], ["O", 0.8975, 0.1382, 0.688], ["O", 0.6014, 0.4748, 0.0455], ["O", 0.3917, 0.7341, 0.7304], ["Y", 0.5448, 0.8023, 0.8435], ["O", 0.3536, 0.4768, 0.7681], ["Y", 0.808, 0.0933, 0.5048], ["O", 0.5173, 0.7494, 0.4383], ["O", 0.966, 0.4409, 0.3057], ["O", 0.1717, 0.1443, 0.5979], ["O", 0.6164, 0.6938, 0.6681], ["Y", 0.5819, 0.3211, 0.7185], ["Hf", 0.9914, 0.986, 0.29], ["O", 0.7273, 0.7279, 0.9224], ["Y", 0.7946, 0.1443, 0.0338], ["Y", 0.449, 0.1366, 0.974], ["Hf", 0.9121, 0.7894, 0.5432], ["O", 0.8027, 0.309, 0.1649], ["Y", 0.0967, 0.5724, 0.8962], ["Y", 0.1275, 0.8512, 0.0487], ["O", 0.6131, 0.1474, 0.1041], ["Hf", 0.1285, 0.1498, 0.0055], ["O", 0.0247, 0.8558, 0.6855], ["O", 0.2508, 0.9555, 0.7162], ["Y", 0.3393, 0.7043, 0.3711], ["Y", 0.7192, 0.0584, 0.7589], ["O", 0.7677, 0.4449, 0.7435], ["O", 0.2415, 0.8055, 0.5195], ["O", 0.2669, 0.527, 0.0008], ["O", 0.7975, 0.9662, 0.9208], ["Y", 0.0352, 0.5113, 0.5853], ["Hf", 0.2155, 0.7744, 0.7272], ["O", 0.6502, 0.1691, 0.6035], ["O", 0.2992, 0.8515, 0.1833], ["Hf", 0.4607, 0.5777, 0.6645], ["O", 0.5736, 0.9382, 0.716], ["Y", 0.7289, 0.5304, 0.925], ["Hf", 0.7394, 0.5523, 0.6006], ["O", 0.4668, 0.6608, 0.2221], ["Hf", 0.2676, 0.9784, 0.5445], ["Hf", 0.3287, 0.4051, 0.4338], ["Hf", 0.4374, 0.4971, 0.945], ["O", 0.4598, 0.6817, 0.9773], ["O", 0.7516, 0.7114, 0.4804], ["O", 0.4344, 0.9876, 0.5129], ["O", 0.5871, 0.469, 0.5794], ["Hf", 0.8189, 0.3488, 0.3456], ["O", 0.29, 0.2178, 0.3719], ["O", 0.4125, 0.3902, 0.2809], ["Y", 0.9684, 0.3886, 0.109], ["O", 0.2943, 0.0934, 0.0604], ["O", 0.228, 0.5379, 0.3113], ["O", 0.1766, 0.3881, 0.5217], ["O", 0.8549, 0.4257, 0.5166], ["Hf", 0.6079, 0.8538, 0.5553], ["O", 0.4185, 0.3061, 0.5662], ["O", 0.0839, 0.5505, 0.1268], ["O", 0.1695, 0.1992, 0.848], ["O", 0.8251, 0.9996, 0.1888], ["Y", 0.6494, 0.6642, 0.3062], ["O", 0.661, 0.975, 0.4245], ["O", 0.8858, 0.6536, 0.6738], ["Y", 0.0766, 0.0508, 0.7401], ["O", 0.4416, 0.2323, 0.8097], ["O", 0.6836, 0.2003, 0.3508], ["O", 0.4876, 0.9303, 0.9858], ["O", 0.0087, 0.6648, 0.4484], ["O", 0.9208, 0.4753, 0.9418]]}, "run_times": ["r²SCAN and HSE06 on the channel's crystal in our DFT code (4 atoms): 11 s on 16 vCPUs (Intel Xeon).", "melt, quench and vibrations of the glass with PET-MAD, 6 runs (100 atoms): 817 to 2,435 s each on 4 vCPUs (AMD EPYC, Intel Xeon).", "r²SCAN relaxation of the glass in our DFT code, 6 runs (100 atoms): 162 to 617 s each on 16 vCPUs (AMD EPYC, Intel Xeon).", "levels of the glass in our DFT code, once with HSE06 and twice with dielectric-dependent PBE0, 6 runs (100 atoms): 438 to 1,400 s each on 16 vCPUs (AMD EPYC, Intel Xeon).", "melt and quench of the insulator on the channel with PET-MAD, 10 runs (285 atoms): 632 to 1,278 s each on 16 vCPUs (AMD EPYC, Intel Xeon).", "r²SCAN relaxation of the stack in our DFT code, 10 runs (375 atoms): 491 to 1,582 s each on 16 vCPUs (AMD EPYC, Intel Xeon)."]}